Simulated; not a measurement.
{"formula": "NpSe2Cl2", "space_group": "C2/m", "property": "magnetic ground state among collinear orders", "method": {"name": "r²SCAN+rVV10", "program": "dft", "known_error": "On compounds of Ce, Yb and the actinides in our tests, it told rightly whether a magnet has a net moment or is an antiferromagnet in 29 of 41, and gave moments to 30 of 43 that have no magnetic order."}, "notes": ["The moments are spins alone, and a site's is that within a sphere whose radius is about 0.4 of its atom's shortest bond.", "The values with spin–orbit coupling rest on a further run, with no atom moved and the spins started along c. All the others leave it out. A small change in an actinide's spin doesn't show that the coupling matters little.", "A partly filled 5f shell has several states in r²SCAN, and a calculation can end in one that is up to 0.1 eV per atom above the lowest, with another gap and another ranking of the magnetic orders.", "The moments on neptunium are the spins alone, without the orbital moment, which opposes the spin and is usually as large or larger. The real moments on neptunium, and their order, may be quite different, or they may vanish.", "The fillings of the 5f orbitals in these states weren't compared, so some of the difference between them may not be a coupling of the spins.", "r²SCAN puts the filled 5f levels of neptunium too high and the empty ones too low, so the real gap may be much wider than r²SCAN's, as it was by 1.5 to 2 eV in our tests of three dioxides."], "caution": "Some of these results are doubtful; see the notes after them.", "values": {"magnetic_order": "antiferromagnetic", "kind_of_order_is_decided_in_this_method": true, "net_moment_μB_per_formula_unit": 0.0, "site_moments_μB": {"Np": [3.16, -3.16]}, "with_spin_orbit": {"sizes_of_spin_moments_μB": {"Np": 2.97}}, "without_it_on_the_same_k_points": {"sizes_of_spin_moments_μB": {"Np": 3.16}}, "list_of_orders_from_another_structure_or_filling": [{"order": "the ground state's order (spins opposed in all of the Np–Np pairs at 3.91 Å, half at 4.31 Å, half at 6.86 Å and none at 6.88 Å)", "energy_meV_per_magnetic_atom": -34}, {"order": "spins opposed in all of the Np–Np pairs at 3.91 Å, half at 4.31 Å, half at 6.86 Å and all at 6.88 Å", "energy_meV_per_magnetic_atom": -33}, {"order": "spins opposed in none of the Np–Np pairs at 3.91 Å, half at 4.31 Å, half at 6.86 Å and none at 6.88 Å", "energy_meV_per_magnetic_atom": -25}, {"order": "spins opposed in all of the Np–Np pairs at 3.91 Å, all at 4.31 Å, none at 6.86 Å and all at 6.88 Å", "energy_meV_per_magnetic_atom": -16.8}, {"order": "parallel spins", "energy_meV_per_magnetic_atom": 0}]}, "structure": {"cell": {"a": 6.742, "b": 13.335, "c": 6.787, "beta": 113.7}, "sites": [["Np", "4g", 0, 0.15, 0], ["Se", "4i", 0.1399, 0, 0.3452], ["Se", "4i", 0.3487, 0, 0.1451], ["Cl", "8j", 0.275, 0.2923, 0.2451]], "relaxed_in": "r²SCAN+rVV10", "starting_structure": "a calculated one from the Open Quantum Materials Database"}, "ground_state": {"method": "r²SCAN+rVV10", "program": "dft", "energy_above_hull_meV_per_atom": 73}, "notes_on_the_results": {"notes": ["By their coarse meshes of k-points, the list's energies can be several meV off.", "The runs in the list of orders had another structure, spin state or filling of the orbitals than the ground state, so their energies don't measure the coupling of its spins.", "Spins are opposed in all of the Np–Np pairs at 4.00 Å and in half at 4.30 Å. The spins form (110) layers 1.7 to 3.9 Å apart, two up and two down.", "This is the lowest state found from 17 collinear starts. The list's distances and energies, per Np, are from rougher runs with fewer k-points, on the structure to which parallel spins first relaxed. With the two compared states relaxed and with the full k-points, this state lies 26 meV per Np below parallel spins. The list leaves out further states, from −16.6 up.", "Parallel spins gain 25 meV per Np by a distortion that changes the crystal's symmetry, to which an opposed order led, and the comparison allows for that. Much of that gain may come from another filling of the f orbitals, and not from the atoms' moves.", "In its magnetic order, a distortion shifts atoms by up to 0.04 Å, which is averaged out in the structure that is given."]}}